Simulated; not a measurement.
{"formula": "Mg9Ni4In11", "space_group": "Cmmm", "property": "Bader charges", "method": {"name": "r²SCAN, with Bader's analysis of the density", "program": "our DFT code", "known_error": "In our tests on over 100 crystals, our DFT code's and VASP's mean charges of an element differed by 0.01 e in the median, and by about 0.3 e at most, in perchlorates, where our DFT code's match a calculation with all the electrons."}, "notes": ["Sites are numbered by element in the order of the structure's list, and are given only where an element's atoms differ by 0.05 e or more.", "A Bader charge is not an oxidation state: in a salt it's usually smaller, and in an alloy it also counts how the atoms share the space.", "Our own script averages the atoms' charges, and gives any maximum of the density on a bond between two like atoms of a non-metal or metalloid to those atoms.", "Electrons between the atoms, as in an electride, count as an atom's unless the density has a maximum there."], "values": {"mean_charges_e": {"Mg": 1.49, "Ni": -0.84, "In": -0.91}, "charges_of_unlike_sites_e": {"Mg1": 1.53, "Mg2": 1.48, "Mg3": 1.48, "In1": -1.72, "In2": -0.49, "In3": -0.51, "In4": -1.42, "In5": -0.87}, "mean_basin_volumes_Å3": {"Mg": 7.3, "Ni": 18.3, "In": 30.6}}, "structure": {"cell": {"a": 13.886, "b": 20.436, "c": 3.346}, "sites": [["Mg", "2a", 0, 0, 0], ["Mg", "8p", 0.1059, 0.2371, 0], ["Mg", "8p", 0.1509, 0.4263, 0], ["Ni", "8p", 0.1502, 0.1022, 0], ["In", "2c", 0.5, 0, 0.5], ["In", "4h", 0.1851, 0, 0.5], ["In", "4j", 0, 0.126, 0.5], ["In", "4j", 0, 0.342, 0.5], ["In", "8q", 0.2446, 0.3263, 0.5]], "relaxed_in": "r²SCAN", "starting_structure": "a calculated one from the Alexandria database"}, "ground_state": {"method": "r²SCAN", "program": "our DFT code", "energy_above_hull_meV_per_atom": 61, "magnetic_order": "none"}, "run_times": {"this_property": ["Our DFT code, r²SCAN single point with Bader charges (24 atoms, 192 k-points): 23 s on 16 vCPUs (AMD EPYC)."]}}